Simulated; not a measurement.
{"formula": "EuZn2Sn2", "space_group": "P4/nmm", "property": "Mössbauer parameters", "of": {"nucleus": "119Sn"}, "method": {"name": "r²SCAN", "program": "dft", "known_error": "In our tests its isomer shifts missed 27 measured ones by 0.12 mm/s on average, and its splittings were typically a quarter off, and too large for tin(II)."}, "notes": ["The parameters are for atoms at rest. Velocities are for the γ ray of 23.87 keV. The splitting has the sign of eQVzz, for the excited level's tabulated quadrupole moment Q of −132 mb (Stone, IAEA, INDC(NDS)-0833, 2021). A site's number counts its element's sites in the structure's order.", "The hyperfine field rests on the calculated magnetic order, leaves out its orbital and dipolar parts, and isn't given as a value. At Sb in Pd₂MnSb it was 15% too large (Phys. Rev. C 13, OSTI 7362589).", "The isomer shift is against CaSnO₃ or SnO₂, from the density at the nucleus by a straight line that is fitted to the measured shifts of 27 sites. How well it ranks similar crystals hasn't been tested.", "Spin–orbit coupling is left out, which can move the gradients at and beside Eu and Sn. In our tests it moved some heavy elements' by next to nothing, and Bi's in Bi₂Se₃ by over half.", "The gradients are those of the magnetic state, whose order, uneven filling of the orbitals or slight distortion can give a site a gradient or an asymmetry that the structure's symmetry forbids.", "The remaining notes are on the crystal's structure and ground state.", "r²SCAN puts Eu's filled 4f levels too high, which narrows the gap of a compound of divalent Eu or closes it, and its volume can be 5% too small.", "r²SCAN can choose the wrong magnetic order in a metal."], "caution": "The crystal's structure or ground state is in some doubt; see the notes after the results.", "values": {"sites": {"Sn1": {"isomer_shift_mm_per_s": 2.22, "quadrupole_splitting_mm_per_s": 1.41, "Vzz_1e21_V_per_m2": -17.0, "asymmetry": 0, "Vzz_axis": "along c", "contact_hyperfine_field_T": null}, "Sn2": {"isomer_shift_mm_per_s": 1.73, "quadrupole_splitting_mm_per_s": 0.04, "contact_hyperfine_field_T": null}}, "mean_isomer_shift_mm_per_s": 1.98}, "structure": {"origin_choice": 2, "cell": {"a": 4.601, "c": 11.183}, "sites": [["Eu", "2c", 0.25, 0.25, 0.2449], ["Zn", "2a", 0.75, 0.25, 0], ["Zn", "2c", 0.25, 0.25, 0.637], ["Sn", "2b", 0.75, 0.25, 0.5], ["Sn", "2c", 0.25, 0.25, 0.8675]], "relaxed_in": "r²SCAN", "starting_structure": "a calculated one from the Materials Project"}, "ground_state": {"method": "r²SCAN", "program": "dft", "energy_above_hull_meV_per_atom": 13, "magnetic_order": "antiferromagnetic", "kind_of_order_is_decided_in_this_method": false}, "notes_on_the_results": {"notes": ["At Sn1 the calculation gives a contact hyperfine field of zero.", "At Sn2, a coarser mesh of k-points changes the quadrupole splitting by 0.02 mm/s.", "So its gradient, in 10²¹ V/m², isn't given as a value: Vzz = −0.51 along c (towards a neighbouring Zn) and η = 0.", "At Sn2 the calculation gives a contact hyperfine field of size 10.5 T.", "By Löwdin's projections, Sn1's valence shell holds 1.58 s and 3.12 p electrons, of which the p orbital along the axis of Vzz holds 1.24 electrons, and the two across it 0.94 each on average; Sn2's valence shell holds 1.51 s and 3.71 p electrons, of which the p orbital along the axis of Vzz holds 1.25 electrons, and the two across it 1.23 each on average. These counts move charge from anions to cations, so they compare only between sites with like neighbours, and to about 0.03 electron. In our tests such counts followed large changes of a gradient, but not always those of about 10%. In a few test crystals an s electron was worth about +3.6 mm/s of shift, and a p electron −0.4.", "The remaining notes are on the crystal's structure and ground state.", "The magnetic order is undecided, since the lowest states are too close to rank with confidence."]}, "run_times": {"this_property": ["r²SCAN single point with electric field gradients, 2 runs (20 atoms, spin-polarised): 46 s (256 k-points) and 60 s (392 k-points) on 16 vCPUs (AMD EPYC).", "r²SCAN single point (20 atoms, 256 k-points, spin-polarised): 51 s on 16 vCPUs (AMD EPYC).", "Together these used 42 vCPU-minutes."]}}